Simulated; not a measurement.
{"title": "Diffusion of Li through β-Ta, as an interstitial", "series": ["Guests in β-Ta, between the sites", "Li in elemental metals, between the sites"], "method": "Plane-wave PAW DFT in our DFT code, in a neutral periodic cell of the ideal crystal, of fixed size, at 0 K, with no zero-point energy or spin–orbit coupling. The learned potential PET-OMat-S 1.0 proposed starting structures, and gives none of the values. r²SCAN relaxed them with quicker settings: a 2×2×2 k-mesh, a smearing of 0.2 eV, coarser grids, larger cores for a host's late metals, and plane waves that fade out around 390 eV. r²SCAN's energies are single points at those structures, on a 5×5×5 mesh (interpolated from a coarser one) with that cutoff at 390 eV and a search for lower electronic and magnetic states, and are extrapolated from a smearing of 0.1 eV to none. PBEsol, RPBE and optB86b-vdW gave single points on the coarse mesh, with spin only where r²SCAN has moments and with those structures stretched to each one's own lattice, and take r²SCAN's correction for the mesh. Tantalum has 13 valence electrons.", "search": "The potential found 4 forms and tried 36 paths between them. r²SCAN then made 10 relaxations, screened the saddles that could matter by single points, and made 5 climbing-image elastic bands, from bent starts. No saddle's vibrations were calculated. The search lets the guest push out a host atom that stays near, but adds no other defect to the ideal crystal. This is diffusion through the perfect lattice, while in a real film grain boundaries are often much faster.", "definitions": "The migration barrier is the highest saddle of the lowest path found on which the guest can travel without end, over the defect's lowest form. The highest saddle over the guest's own element is the solution energy plus the barrier. The guest comes from body-centred cubic Li. A relaxation volume is by how much the defect would swell the crystal at a fixed shape (which the bulk modulus also assumes), and directions are on the conventional cell's three axes.", "known_errors": "Against measurements, the main method's activation energies, by the lower of both routes, were 24% off on average (0.28 eV, and at worst 56% too low, for Ni in Zr) for 5 fast diffusers in Ti and Zr. Differences between guests in one host were off by 0.26 eV, which is 26% of their mean size, and 6 of the 6 over 0.3 eV had the right sign. That misses our mark for the values. The barrier wasn't checked apart from the other terms. In tests, a final mesh 1.6 times as dense moved 9 barriers by 0.01 eV on average (0.4% of their size, and 0.03 eV at most), and 21 vacancies' formation energies by 0.03 eV on average (1.4% of their size, and 0.13 eV at most). Cells of twice the size moved 14 barriers by 0.09 eV on average (3.0% of their size, and 0.39 eV at most), and 12 vacancies' formation energies by 0.07 eV on average (2.3% of their size, and 0.29 eV at most). VASP in our DFT code's place moved 7 barriers by 0.01 eV on average (0.3% of their size, and 0.02 eV at most), and 4 vacancies' formation energies by 0.01 eV on average (0.3% of their size, and 0.02 eV at most). The search can miss a lower path or form. Of 53 routes that a test searched again, twice as hard and with other potentials, 4 ended with a saddle or a resting form over 0.1 eV lower, and 2 with one that much higher, by up to 23% of the barrier. ", "host": {"name": "β-Ta", "structure": "σ type (the β phase)", "space_group": "P4_2/mnm (136)", "r²SCAN lattice constants, Å": [10.209, 10.209, 5.304], "r²SCAN bulk modulus, GPa": 203, "supercell": "120 sites, at least 14.44 Å from their images"}, "values": {"migration barrier, eV": {"r²SCAN": 0.77, "PBEsol": 0.76, "RPBE": 0.71, "optB86b-vdW": 0.74}, "solution energy, eV": {"r²SCAN": 3.05, "PBEsol": 3.02, "RPBE": 3.01, "optB86b-vdW": 2.99}, "highest saddle over the guest's own element, eV": {"r²SCAN": 3.82, "PBEsol": 3.78, "RPBE": 3.72, "optB86b-vdW": 3.73}, "highest saddle over the guest on a host's site, eV": {"r²SCAN": 2.18, "PBEsol": 2.29, "RPBE": 2.21, "optB86b-vdW": 2.26}, "directions": "That barrier is for travel along [0 0 1] or any equivalent.", "migration barrier in all three dimensions, eV": {"r²SCAN": 0.86, "PBEsol": 0.81, "RPBE": 0.76, "optB86b-vdW": 0.78}, "agreement": "r²SCAN, PBEsol, RPBE and optB86b-vdW put the migration barrier from 0.71 to 0.77 eV, a spread of 8% of r²SCAN's value."}, "rates": {"about": "Each is log₁₀ of a rate in s⁻¹, as ν exp(−E/kT) with that functional's energy. ν is 6.4 THz, the frequency in a sine-shaped well of the limiting hop's r²SCAN height, length and mass. That leaves out the entropy and the number of equivalent hops, which can add two or more decades, and an error of 0.1 eV is 0.75 decades at 400 °C.", "one interstitial's passages over the highest saddle": {"100 °C": {"r²SCAN": 2.4, "PBEsol": 2.5, "RPBE": 3.3, "optB86b-vdW": 2.8}, "400 °C": {"r²SCAN": 7.0, "PBEsol": 7.1, "RPBE": 7.5, "optB86b-vdW": 7.3}, "800 °C": {"r²SCAN": 9.2, "PBEsol": 9.2, "RPBE": 9.5, "optB86b-vdW": 9.3}}}, "the lowest form, in r²SCAN": {"form": "The guest lies off the sites, 1.77 Å from the nearest.", "guest's nearest atoms' distances, Å": {"Ta": [2.25, 2.27, 2.27, 2.38, 2.72]}, "guest's Bader charge, e": 0.76, "guest's Bader volume, Å³": 2.6, "guest's moment, μB": 0.0, "relaxation volume, Å³": 10.5, "atoms around the guest (x y z from it, Å)": "Ta 1.32 1.33 -1.25; Ta 0.22 -2.24 0.28; Ta -2.24 0.22 0.28; Ta 1.21 1.22 1.64; Ta -0.87 -0.86 -2.43; Ta -0.85 -0.85 2.84; Ta 2.89 -1.19 0.25; Ta -1.19 2.89 0.25; Ta 1.77 -1.51 -2.38; Ta -1.51 1.77 -2.38"}, "the highest saddle, in r²SCAN": {"on a hop in which": "the guest moves 3.63 Å", "guest's nearest atoms' distances, Å": {"Ta": [2.16, 2.23, 2.27, 2.53, 2.6]}, "guest's Bader charge, e": 0.76, "guest's Bader volume, Å³": 2.5, "guest's moment, μB": 0.0, "relaxation volume, Å³": 11.8, "atoms around the guest (x y z from it, Å)": "Ta 1.59 -1.44 -0.14; Ta -1.33 0.98 1.50; Ta -1.51 -0.28 -1.66; Ta 0.67 1.89 -1.55; Ta 1.76 1.46 1.23; Ta -1.79 -1.87 1.20; Ta 1.16 -1.11 2.48; Ta 1.17 -1.08 -2.75; Ta -0.65 -2.93 -1.44; Ta -1.98 2.49 -1.38"}, "path": {"about": "Energies here are r²SCAN's with the quicker settings, over form A, which is the lowest with the final ones. These hops can be repeated without end, and each round advances the guest by 5.3 Å along [0 0 1] on average.", "forms": {"A": {"energy, eV": 0.0, "form": "The guest lies off the sites, 1.77 Å from the nearest."}, "B": {"energy, eV": 0.04, "form": "The guest lies off the sites, 1.78 Å from the nearest."}}, "hops": [{"from": "A", "to": "B", "in which": "the guest moves 3.63 Å", "top, eV": 0.77}, {"from": "B", "to": "A", "in which": "the guest moves 3.95 Å", "top, eV": 0.77}]}, "run_times": ["r²SCAN relaxation of the perfect supercell, in our DFT code (120 atoms): 214 s on 16 vCPUs (AMD EPYC).", "r²SCAN single points at the full cutoff, on the fine mesh with a search for lower electronic states, and on the coarse mesh, in our DFT code (120 atoms): 1,332 s on 16 vCPUs (Intel Xeon).", "single points in PBEsol, RPBE, optB86b-vdW, in our DFT code (120 atoms): 271 s on 8 vCPUs (AMD EPYC).", "relaxations of a reference crystal or molecule in each functional, in our DFT code, 6 runs (1 to 30 atoms): 5 to 141 s each on 8 vCPUs (AMD EPYC).", "a search for forms and paths with the learned potential PET-OMat-S 1.0, which only proposes structures (121 atoms): 572 s on 8 vCPUs (Intel Xeon).", "a stretch of the search for the lowest path, which is many r²SCAN relaxations and elastic bands, in our DFT code (121 atoms): 265 s on one H100.", "r²SCAN single points at the full cutoff, on the fine mesh with a search for lower electronic states, and on the coarse mesh, in our DFT code, 4 runs (121 atoms): 40 to 47 s each on one H100.", "single points in PBEsol, RPBE, optB86b-vdW, in our DFT code (121 atoms): 27 s on one H100."]}